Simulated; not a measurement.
{"formula": "Hf2Pd3Cu", "space_group": "P4mm", "property": "electric field gradients and quadrupole couplings", "method": {"name": "r²SCAN", "program": "our DFT code", "known_error": "In our tests on 74 crystals, 83 quadrupole couplings of various elements lay typically 10% from the measured ones, and within 25% four times in five, though small ones can be far off."}, "notes": ["The gradients are for atoms at rest. Vzz is the tensor's principal value of largest size. A coupling is the size of eQVzz/h, for the isotope's tabulated quadrupole moment Q (Stone, IAEA, INDC(NDS)-0833, 2021). A site's number counts its element's sites in the structure's order.", "Spin–orbit coupling is left out, which can move the gradients at and beside Hf. In our tests it moved some heavy elements' by next to nothing, and Bi's in Bi₂Se₃ by over half."], "caution": "Some of these results are doubtful; see the notes after them.", "structure": {"cell": {"a": 3.399, "c": 8.51}, "sites": [["Hf", "1a", 0, 0, 0], ["Hf", "1b", 0.5, 0.5, 0.499], ["Pd", "1a", 0, 0, 0.3231], ["Pd", "1a", 0, 0, 0.6598], ["Pd", "1b", 0.5, 0.5, 0.8483], ["Cu", "1b", 0.5, 0.5, 0.1686]], "relaxed_in": "r²SCAN", "starting_structure": "a calculated one from the Open Quantum Materials Database"}, "values": {"sites": {"Hf1": {"Vzz_1e21_V_per_m2": 1.07, "asymmetry": 0.0, "isotope": "177Hf", "quadrupole_coupling_size_MHz": 87.3, "highest_NQR_line_MHz": 18.7}, "Hf2": {"Vzz_1e21_V_per_m2": 6.54, "asymmetry": 0.0, "isotope": "177Hf", "quadrupole_coupling_size_MHz": 533, "highest_NQR_line_MHz": 114}, "Pd1": {"Vzz_1e21_V_per_m2": -5.61, "asymmetry": 0.0, "isotope": "105Pd", "quadrupole_coupling_size_MHz": 89.6, "highest_NQR_line_MHz": 26.9}, "Pd2": {"Vzz_1e21_V_per_m2": -10.2, "asymmetry": 0.0, "isotope": "105Pd", "quadrupole_coupling_size_MHz": 163, "highest_NQR_line_MHz": 48.9}, "Pd3": {"Vzz_1e21_V_per_m2": -10.9, "asymmetry": 0.0, "isotope": "105Pd", "quadrupole_coupling_size_MHz": 173, "highest_NQR_line_MHz": 52.0}, "Cu": {"Vzz_1e21_V_per_m2": -2.37, "asymmetry": 0.0, "Vzz_axis": "along c (along its bonds to Hf and Pd)", "isotope": "63Cu", "quadrupole_coupling_size_MHz": 12.6, "highest_NQR_line_MHz": 6.31}}}, "ground_state": {"method": "r²SCAN", "program": "our DFT code", "energy_above_hull_meV_per_atom": 0, "magnetic_order": "none"}, "notes_on_the_results": {"notes": ["By Löwdin's projections, Cu's d orbitals hold 9.69 electrons, and dxy + dx²−y² − (dxz + dyz)/2 − dz² is +0.02, with z along the axis of Vzz. These counts move charge from anions to cations, so they compare only between sites with like neighbours, and to about 0.03 electron. A positive imbalance makes Vzz more positive, but uneven p orbitals, which aren't counted, often outweigh it.", "The gradient at Pd1, Pd2 and Pd3 is what is left of large parts that cancel. In our repeats of gradients over 0.3 × 10²¹ V/m² that passed our other checks, our DFT code's and VASP's sizes differed by over a quarter at 3 of 36 sites of Pd and 12 of 55 of Pt.", "At Hf1, Hf2, Pd1, Pd2 and Pd3, a coarser mesh of k-points may change the gradient by up to a quarter, or by 0.04 × 10²¹ V/m² where it is small."]}, "run_times": {"this_property": ["Our DFT code, r²SCAN single point with electric field gradients (6 atoms, 4,046 k-points): 33 s on 16 vCPUs (AMD EPYC).", "Our DFT code, r²SCAN single point with electric field gradients (6 atoms, 1,960 k-points): 55 s on 4 vCPUs (AMD EPYC).", "Our DFT code, r²SCAN single point (6 atoms, 800 k-points): 36 s on 4 vCPUs (AMD EPYC).", "Together these used 15 vCPU-minutes."]}}